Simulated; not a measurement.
{"material": "Hf0.5Zr0.5O2 with Mg on 3.12% of the cation sites and compensating vacancies on 1.56% of the O sites, as a (111) film at -1% biaxial strain", "series": ["Hf0.5Zr0.5O2 with 1 X on cation sites and 1 anion vacancy, in a cell of 32 formula units, as a (111) film at -1% strain: the element X changes", "Hf0.5Zr0.5O2 with 1 Mg on cation sites and 1 anion vacancy, in a cell of 32 formula units, as a (111) film: the strain changes", "Fluorite oxides with 1 Mg on cation sites and 1 anion vacancy, in a cell of 32 formula units, as a (111) film at -1% strain: the host changes"], "method": "Plane-wave PAW DFT in our DFT code, with static nuclei, in a neutral periodic cell of 32 formula units, Zr16Hf15MgO63. Structures were searched with the learned potential PET-MAD, which also proposed the steps, and relaxed on r²SCAN+rVV10's forces at the k-point (¼, ¼, ¼). Values in r²SCAN, PBEsol and LDA are each relaxed again in that functional, on its own lattice, and HSE06's are single points on the r²SCAN+rVV10 structures. Energies, gaps and charges are taken on four k-points that include Γ, after a search for lower electronic states, which also tries spin in the main method, and in the others if the gap is narrow. A gap is between the last filled and the first empty level there, a defect's included. The smooth cutoff is centred at 570 eV, or 510 eV in HSE06. The film is a bulk cell with no surfaces, whose plane is held at this strain from the same composition's stress-free polar phase (positive is tensile). It can stretch and shear out of that plane. The polar phase's long axis is a, its polar and spacer layers alternate along b, and its polar axis is c. Space groups are those of the pure oxides. The starting state was tested for a plateau by relaxing its atoms further, towards 0.001 eV/Å, and then its cell if they moved, and any fall of over 0.5 meV per formula unit was kept. The reversed states and any minimum on a route weren't tested so. The cations are in one fixed quasi-random arrangement. Coordinations are Hoppe's effective ones, with their weighted bond lengths. The dopants' and vacancies' sites aren't searched again in the reversed state, so it can differ in energy. Uniform reversal is a climbing elastic band on which the rows of anions along c are held in step, as is the ions' net shift along a and b. The atoms are otherwise free. A barrier is its top over the starting state. That top wasn't tested for a second unstable direction, so a lower way may lie beside it. The polarisation is half the charge that a reversal moves along c, by Berry phases. Those phases, and the images' and the reversed state's energies, are at (¼, ¼, ¼). The steepest slope is the field along c at which the band's own path would run downhill throughout. Nothing is relaxed in a field, so it only estimates the intrinsic coercive field. Real films switch by nuclei and moving walls, at lower fields. The free path holds no atoms, and its barrier depends on the cell's size. It was searched with PET-MAD, on which its way between the saddles rests. The other methods have only the saddle that is highest in the main one.", "known_errors": ["The checks against measurements give mean differences, for r²SCAN+rVV10 unless another method is named. Our marks were set beforehand. A value's is in brackets, and changes between compositions or stresses have to be within 50% of their size, with 80% going the right way.", "The polarisation by the tetragonal route, against spontaneous ones inferred from Y-doped HfO2 films: 12% off on 3 values (mark 20%). This met our marks.", "That polarisation, against √3 times the remanent one of (111) HfO2 films with Ce, Y or Zr: 2.1 times as large on 5 values (mark 20%); the changes are 46% off; 2 of 2 go the right way. This missed our marks. A remanent value counts only the part of a film that is polar and switches.", "The steepest slope of a uniform reversal's energy against its polarisation, on the route where it's least, against the coercive fields along c of (111) HfO2 films with Ce, Y or Zr: 7.7 times as large on 5 values (mark 50%). This missed our marks. Films switch by nuclei and moving walls.", "Barriers have no measured values. Other dopants weren't checked, nor the effects of vacancies or strain.", "VASP's r²SCAN+rVV10 differs by 4% on 22 barriers (of 74 meV per formula unit on average).", "In undoped crystals, on 24 barriers (of 106 meV per formula unit on average), the differences from the RPA are 5% for r²SCAN+rVV10, 7% for r²SCAN, 5% for PBEsol, 9% for LDA and 12% for HSE06.", "The free path is searched twice, the second time harder, and the lower sound one is kept. ", "Our DFT code warns that the Berry phases' mesh is coarse, but 2×2×4 k-points changed 15 polarisations by 0.3% at most.", "Another quasi-random arrangement of the dopants changed 48 uniform barriers by 11% on average, and 37 meV per formula unit at most."], "starting_state": {"r²SCAN+rVV10": {"a_b_c_A": [5.219, 5.028, 5.056], "angles_deg": [89.2, 89.3, 89.2], "volume_per_cation_site_A3": 33.16, "by_element": {"Mg": {"coordination": 5.5, "bond_A": 2.094, "bader_charge_e": 1.77}, "Hf": {"coordination": 6.7, "bond_A": 2.122, "bader_charge_e": 2.73}, "Zr": {"coordination": 6.7, "bond_A": 2.137, "bader_charge_e": 2.69}, "O": {"coordination": 3.4, "bond_A": 2.128, "bader_charge_e": -1.36}}, "mean_anion_shifts_from_fluorite_A": {"tetragonal_along_a": 0.34, "polar_along_c": 0.278, "antipolar_along_c": 0.276}, "mean_stress_in_the_plane_GPa": -3.5}, "gap_eV": {"r²SCAN+rVV10": 4.11, "HSE06": 5.27}}, "uniform_reversal": {"by the tetragonal structure": {"motion": "The threefold oxygens go back through their fluorite sites, and the same layers end polar.", "barrier_meV_per_formula_unit": {"r²SCAN+rVV10": 51.3, "r²SCAN": 51.4, "PBEsol": 48.6, "LDA": 45.3, "HSE06": 48.1}, "polarisation_uC_per_cm2": {"r²SCAN+rVV10": 51.3, "r²SCAN": 49.6, "PBEsol": 51.8, "LDA": 53.6}, "steepest_slope_as_a_field_there_and_back_MV_per_cm": {"r²SCAN+rVV10": [11.4, 10.5], "r²SCAN": [10.9, 10.0], "PBEsol": [11.3, 10.1], "LDA": [10.6, 10.1]}, "reversed_state's_energy_meV_per_formula_unit": {"r²SCAN+rVV10": 12.4, "r²SCAN": 12.4, "PBEsol": 11.3, "LDA": 11.6}, "r²SCAN+rVV10": {"band": "It began as a straight one by the undistorted tetragonal structure, since a band by way of the relaxed tetragonal minimum was higher.", "polarisation_normal_to_the_film_uC_per_cm2": 30.2, "anions'_mean_travel_against_the_cations_A": 0.549, "effective_charge_of_an_anion_over_that_travel_e": -1.96, "images": {"charge_switched_uC_per_cm2": [0.0, 6.7, 13.4, 21.5, 32.0, 40.0, 49.9, 62.8, 73.8, 81.9, 89.3, 96.1, 102.5], "energy_meV_per_formula_unit": [0.0, 6.6, 21.7, 38.1, 45.4, 42.6, 38.6, 45.1, 51.3, 46.6, 33.3, 19.0, 12.4], "largest_force_left_eV_per_A": 0.03}}, "top": {"r²SCAN+rVV10": {"a_b_c_A": [5.199, 5.043, 5.065], "angles_deg": [88.9, 89.4, 89.3], "volume_per_cation_site_A3": 33.19, "by_element": {"Mg": {"coordination": 5.4, "bond_A": 2.098, "bader_charge_e": 1.77}, "Hf": {"coordination": 6.4, "bond_A": 2.119, "bader_charge_e": 2.73}, "Zr": {"coordination": 6.4, "bond_A": 2.135, "bader_charge_e": 2.69}, "O": {"coordination": 3.3, "bond_A": 2.126, "bader_charge_e": -1.36}}, "mean_anion_shifts_from_fluorite_A": {"tetragonal_along_a": 0.28, "polar_along_c": -0.11, "antipolar_along_c": -0.089}, "mean_stress_in_the_plane_GPa": -3.2}, "gap_eV": {"r²SCAN+rVV10": 4.43, "HSE06": 5.57}}}, "with the layers changing roles": {"motion": "The spacer layers turn polar as the polar ones turn into spacers. Halfway is the Pbcn structure, or the tetragonal one where the antipolar shift vanishes.", "barrier_meV_per_formula_unit": {"r²SCAN+rVV10": 56.3, "r²SCAN": 54.2, "PBEsol": 53.8, "LDA": 53.4, "HSE06": 51.6}, "polarisation_uC_per_cm2": {"r²SCAN+rVV10": 52.3, "r²SCAN": 50.0, "PBEsol": 52.2, "LDA": 54.4}, "steepest_slope_as_a_field_there_and_back_MV_per_cm": {"r²SCAN+rVV10": [11.3, 8.9], "r²SCAN": [10.8, 8.4], "PBEsol": [10.8, 8.6], "LDA": [10.5, 8.7]}, "reversed_state's_energy_meV_per_formula_unit": {"r²SCAN+rVV10": 21.4, "r²SCAN": 21.1, "PBEsol": 22.2, "LDA": 24.3}, "antipolar_shift_near_halfway_A": {"r²SCAN+rVV10": 0.02, "r²SCAN": 0.02, "PBEsol": 0.02, "LDA": 0.02}, "r²SCAN+rVV10": {"polarisation_normal_to_the_film_uC_per_cm2": 30.8, "anions'_mean_travel_against_the_cations_A": 0.56, "effective_charge_of_an_anion_over_that_travel_e": -1.96, "images": {"charge_switched_uC_per_cm2": [0.0, 5.8, 11.8, 18.0, 25.0, 32.4, 39.8, 46.2, 55.6, 64.0, 74.9, 79.0, 85.6, 92.0, 98.3, 104.5], "energy_meV_per_formula_unit": [0.0, 5.3, 17.7, 31.5, 41.8, 45.0, 42.5, 39.6, 41.0, 48.9, 56.4, 55.2, 47.3, 35.8, 25.8, 21.4], "largest_force_left_eV_per_A": 0.07}}, "top": {"r²SCAN+rVV10": {"a_b_c_A": [5.225, 5.046, 5.073], "angles_deg": [88.8, 89.1, 89.0], "volume_per_cation_site_A3": 33.42, "by_element": {"Mg": {"coordination": 5.0, "bond_A": 2.08, "bader_charge_e": 1.77}, "Hf": {"coordination": 6.2, "bond_A": 2.112, "bader_charge_e": 2.73}, "Zr": {"coordination": 6.4, "bond_A": 2.135, "bader_charge_e": 2.69}, "O": {"coordination": 3.2, "bond_A": 2.124, "bader_charge_e": -1.36}}, "mean_anion_shifts_from_fluorite_A": {"tetragonal_along_a": 0.296, "polar_along_c": -0.116, "antipolar_along_c": 0.104}, "mean_stress_in_the_plane_GPa": -2.3}, "gap_eV": {"r²SCAN+rVV10": 4.35, "HSE06": 5.48}}}, "across the cation planes": {"motion": "The threefold oxygens go on through a plane of cations, by the Pbcm structure. That moves charge the opposite way to the other two routes.", "barrier_meV_per_formula_unit": {"r²SCAN+rVV10": 139.4, "r²SCAN": 150.6, "PBEsol": 142.4, "LDA": 140.7, "HSE06": 166.1}, "polarisation_uC_per_cm2": {"r²SCAN+rVV10": 65.4, "r²SCAN": 66.6, "PBEsol": 65.2, "LDA": 65.2}, "steepest_slope_as_a_field_there_and_back_MV_per_cm": {"r²SCAN+rVV10": [15.2, 15.4], "r²SCAN": [16.1, 16.3], "PBEsol": [15.8, 15.9], "LDA": [16.0, 16.4]}, "reversed_state's_energy_meV_per_formula_unit": {"r²SCAN+rVV10": 1.1, "r²SCAN": 1.4, "PBEsol": 1.1, "LDA": 0.8}, "r²SCAN+rVV10": {"polarisation_normal_to_the_film_uC_per_cm2": 38.6, "anions'_mean_travel_against_the_cations_A": 0.686, "effective_charge_of_an_anion_over_that_travel_e": -2.0, "images": {"charge_switched_uC_per_cm2": [0.0, 7.7, 17.8, 31.3, 47.6, 65.6, 83.7, 99.9, 113.2, 123.1, 130.8], "energy_meV_per_formula_unit": [0.0, 8.1, 32.7, 73.9, 119.1, 139.3, 120.0, 76.6, 34.6, 8.9, 1.1], "largest_force_left_eV_per_A": 0.06}}, "top": {"r²SCAN+rVV10": {"a_b_c_A": [5.249, 4.986, 4.988], "angles_deg": [90.4, 89.7, 89.3], "volume_per_cation_site_A3": 32.63, "by_element": {"Mg": {"coordination": 5.0, "bond_A": 2.02, "bader_charge_e": 1.76}, "Hf": {"coordination": 6.1, "bond_A": 2.108, "bader_charge_e": 2.71}, "Zr": {"coordination": 6.0, "bond_A": 2.118, "bader_charge_e": 2.67}, "O": {"coordination": 3.1, "bond_A": 2.099, "bader_charge_e": -1.35}}, "mean_anion_shifts_from_fluorite_A": {"tetragonal_along_a": 0.355, "polar_along_c": 0.614, "antipolar_along_c": 0.614}, "mean_stress_in_the_plane_GPa": -1.8}, "gap_eV": {"r²SCAN+rVV10": 3.93, "HSE06": 5.04}}}}, "easiest_uniform_route": {"r²SCAN+rVV10": "by the tetragonal structure", "r²SCAN": "by the tetragonal structure", "PBEsol": "by the tetragonal structure", "LDA": "by the tetragonal structure", "HSE06": "by the tetragonal structure"}, "lowest_free_path_found": {"search": "PET-MAD relaxed 14 paths, towards 3 reversed states. The one that was kept, by its r²SCAN+rVV10 top, began as the route across the cation planes, taken by single rows of oxygen. It has 8 high summits in PET-MAD, of which r²SCAN+rVV10 refined 1.", "barrier_meV_per_formula_unit": {"r²SCAN+rVV10": 38.4, "r²SCAN": 29.7, "PBEsol": 26.1, "LDA": 35.8, "HSE06": 27.5}, "r²SCAN+rVV10": {"barrier_eV_per_cell": 1.23, "barrier_over_the_lowest_uniform_one": 0.75, "rows_of_oxygen_at_the_top": {"under a fifth of the way": 0, "on their way": 8, "over four fifths of the way": 0}}, "top": {"r²SCAN+rVV10": {"a_b_c_A": [5.189, 5.047, 5.152], "angles_deg": [87.9, 88.6, 89.3], "volume_per_cation_site_A3": 33.7, "by_element": {"Mg": {"coordination": 5.9, "bond_A": 2.1, "bader_charge_e": 1.77}, "Hf": {"coordination": 6.5, "bond_A": 2.11, "bader_charge_e": 2.71}, "Zr": {"coordination": 6.7, "bond_A": 2.134, "bader_charge_e": 2.68}, "O": {"coordination": 3.4, "bond_A": 2.12, "bader_charge_e": -1.35}}, "mean_anion_shifts_from_fluorite_A": {"tetragonal_along_a": 0.278, "polar_along_c": 0.676, "antipolar_along_c": 0.682}, "mean_stress_in_the_plane_GPa": -3.9}, "gap_eV": {"r²SCAN+rVV10": 4.44, "HSE06": 5.59}}}, "changes": {"from": "Hf0.5Zr0.5O2 with Mg on 3.12% of the cation sites and compensating vacancies on 1.56% of the O sites, as a (111) film at 0% biaxial strain", "the barrier to uniform reversal by the tetragonal structure, in meV per formula unit": {"r²SCAN+rVV10": 2.3, "r²SCAN": 2.3, "PBEsol": 2.2, "LDA": 2.4, "HSE06": 1.2, "methods_agree_on_the_sign": "too close to tell"}, "the barrier to uniform reversal with the layers changing roles, in meV per formula unit": {"r²SCAN+rVV10": -1.5, "r²SCAN": -2.2, "PBEsol": -1.5, "LDA": -1.0, "HSE06": -3.5, "methods_agree_on_the_sign": "too close to tell"}, "the barrier to uniform reversal across the cation planes, in meV per formula unit": {"r²SCAN+rVV10": -6.6, "r²SCAN": -6.1, "PBEsol": -5.4, "LDA": -6.3, "HSE06": -6.1, "methods_agree_on_the_sign": "yes"}, "the barrier on the lowest free path found, in meV per formula unit": {"r²SCAN+rVV10": -6.9, "r²SCAN": -16.4, "PBEsol": -17.0, "LDA": -2.5, "HSE06": -16.8, "methods_agree_on_the_sign": "yes", "note": "The two paths lead to different reversed states, by different routes, which the methods can rank differently. The two paths differ in kind, as only one has its rows in step at its top."}, "the polarisation that reverses by the tetragonal structure, in μC/cm²": {"r²SCAN+rVV10": 1.8, "r²SCAN": 1.8, "PBEsol": 1.7, "LDA": 1.7, "methods_agree_on_the_sign": "yes"}, "the polarisation that reverses across the cation planes, in μC/cm²": {"r²SCAN+rVV10": -0.9, "r²SCAN": -1.0, "PBEsol": -0.8, "LDA": -0.8, "methods_agree_on_the_sign": "yes"}}, "r²SCAN+rVV10_structure_at_the_top_by_the_tetragonal_structure": {"cell_A": [[10.397, 0.11, 0.081], [0.019, 10.085, 0.081], [0.019, 0.11, 10.129]], "fractional_positions": {"Mg": "0.9983 0.0169 0.0405", "Hf": "0.9926 0.0051 0.5275; 0.0096 0.2376 0.7829; 0.9937 0.4928 0.5150; 0.0073 0.7543 0.2702; 0.2386 0.2486 0.5285; 0.2473 0.7531 0.5246; 0.5025 0.2462 0.2757; 0.5066 0.2516 0.7757; 0.4904 0.5079 0.0304; 0.4882 0.5001 0.5203; 0.5048 0.7457 0.2790; 0.7467 0.0145 0.7677; 0.7455 0.2427 0.0253; 0.7440 0.2528 0.5214; 0.7404 0.7454 0.0329", "Zr": "0.0026 0.2436 0.2712; 0.9894 0.5067 0.0265; 0.0180 0.7326 0.7601; 0.2511 0.0023 0.2714; 0.2562 0.0060 0.7833; 0.2442 0.2488 0.0260; 0.2507 0.5063 0.2763; 0.2631 0.5054 0.7815; 0.2396 0.7553 0.0271; 0.4951 0.0052 0.0268; 0.4874 0.0070 0.5248; 0.5117 0.7480 0.7725; 0.7582 0.0007 0.2701; 0.7533 0.5033 0.2777; 0.7602 0.5060 0.7750; 0.7534 0.7531 0.5265", "O": "0.1462 0.1312 0.1556; 0.1000 0.1200 0.4016; 0.1423 0.1128 0.6492; 0.1104 0.1132 0.9037; 0.0884 0.3716 0.1332; 0.1513 0.3703 0.3876; 0.0813 0.3538 0.6289; 0.1646 0.3552 0.8726; 0.1393 0.6253 0.1467; 0.1009 0.6221 0.3965; 0.1511 0.6179 0.6472; 0.1109 0.6086 0.8958; 0.0984 0.8758 0.1400; 0.1576 0.8651 0.3833; 0.0949 0.8608 0.6246; 0.1459 0.8585 0.8763; 0.3957 0.1357 0.1481; 0.3485 0.1340 0.3980; 0.3921 0.1379 0.6495; 0.3586 0.1366 0.8985; 0.3358 0.3954 0.1278; 0.4039 0.3875 0.3786; 0.3343 0.3908 0.6279; 0.4160 0.3938 0.8811; 0.3919 0.6384 0.1503; 0.3517 0.6330 0.3976; 0.4025 0.6344 0.6468; 0.3583 0.6390 0.8994; 0.3423 0.8930 0.1257; 0.4074 0.8863 0.3818; 0.3420 0.8883 0.6323; 0.4139 0.8917 0.8780; 0.6430 0.1145 0.1466; 0.6015 0.1176 0.3968; 0.6405 0.1293 0.6467; 0.6057 0.1200 0.8967; 0.5857 0.3574 0.1262; 0.6506 0.3633 0.3806; 0.5870 0.3707 0.6321; 0.6677 0.3579 0.8748; 0.6378 0.6138 0.1493; 0.6024 0.6171 0.4000; 0.6528 0.6293 0.6507; 0.6090 0.6176 0.9004; 0.5912 0.8598 0.1318; 0.6600 0.8594 0.3784; 0.6000 0.8776 0.6348; 0.6768 0.8662 0.8832; 0.8892 0.1404 0.1499; 0.8501 0.1256 0.4008; 0.8918 0.1348 0.6472; 0.8575 0.1165 0.8963; 0.8328 0.3937 0.1234; 0.9002 0.3800 0.3801; 0.8323 0.3935 0.6227; 0.9148 0.3898 0.8772; 0.8904 0.6357 0.1502; 0.8511 0.6278 0.3983; 0.9038 0.6255 0.6415; 0.8623 0.6537 0.8933; 0.8458 0.8873 0.1208; 0.9062 0.8812 0.3915; 0.8545 0.8796 0.6593"}}, "run_times": ["tighter r²SCAN+rVV10 relaxations of the phases in our DFT code, 6 runs (95 atoms): 86 to 164 s each on 8 vCPUs (AMD EPYC, Intel Xeon).", "one route's r²SCAN+rVV10 relaxations and elastic bands in our DFT code, with starts and steps from PET-MAD, 4 runs (95 atoms): 1,110 to 4,314 s each on 8 vCPUs (Intel Xeon).", "a search for paths with PET-MAD, and its r²SCAN+rVV10 saddles in our DFT code, 2 runs (95 atoms): 1,095 to 1,419 s each on 16 vCPUs (AMD EPYC, Intel Xeon).", "r²SCAN+rVV10 single points in our DFT code, with a search for lower electronic states and Bader charges (95 atoms): 1,762 s on 8 vCPUs (AMD EPYC).", "the phases, bands and saddle relaxed again in r²SCAN, in our DFT code, with steps from PET-MAD (95 atoms): 4,030 s on 8 vCPUs (Intel Xeon).", "tighter r²SCAN relaxations of the phases in our DFT code (95 atoms): 775 s on 8 vCPUs (Intel Xeon).", "r²SCAN single points in our DFT code, with a search for lower electronic states (95 atoms): 619 s on 8 vCPUs (AMD EPYC).", "the phases, bands and saddle relaxed again in PBEsol, in our DFT code, with steps from PET-MAD (95 atoms): 3,159 s on 8 vCPUs (Intel Xeon).", "tighter PBEsol relaxations of the phases in our DFT code (95 atoms): 392 s on 8 vCPUs (Intel Xeon).", "PBEsol single points in our DFT code, with a search for lower electronic states (95 atoms): 220 s on 8 vCPUs (AMD EPYC).", "the phases, bands and saddle relaxed again in LDA, in our DFT code, with steps from PET-MAD (95 atoms): 2,475 s on 8 vCPUs (Intel Xeon).", "tighter LDA relaxations of the phases in our DFT code (95 atoms): 288 s on 8 vCPUs (Intel Xeon).", "LDA single points in our DFT code, with a search for lower electronic states (95 atoms): 214 s on 8 vCPUs (Intel Xeon).", "HSE06 single points in our DFT code, with a search for lower electronic states (95 atoms): 4,094 s on 16 vCPUs (Intel Xeon).", "r²SCAN+rVV10 single points in our DFT code, with a search for lower electronic states and Berry phases (95 atoms): 3,920 s on 8 vCPUs (Intel Xeon).", "r²SCAN single points in our DFT code, with a search for lower electronic states and Berry phases (95 atoms): 4,866 s on 8 vCPUs (Intel Xeon).", "PBEsol single points in our DFT code, with a search for lower electronic states and Berry phases (95 atoms): 958 s on 8 vCPUs (Intel Xeon).", "LDA single points in our DFT code, with a search for lower electronic states and Berry phases (95 atoms): 904 s on 8 vCPUs (Intel Xeon)."]}